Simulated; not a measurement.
{"formula": "Ba2SrSn2Sb4", "space_group": "C2/m", "property": "band gap", "method": {"name": "HSE06, without phonons or spin–orbit coupling, but for the values that name the coupling", "program": "dft", "known_error": "In our tests HSE06 closed several narrow gaps, of up to 0.3 eV, and an optical one of 0.75 eV. A zero can also be false where the real crystal has a lower symmetry."}, "structure": {"cell": {"a": 16.598, "b": 5.265, "c": 7.591, "beta": 106.89}, "sites": [["Ba", "4i", 0.1364, 0, 0.5883], ["Sr", "2a", 0, 0, 0], ["Sn", "4i", 0.3354, 0, 0.9795], ["Sb", "4i", 0.2126, 0, 0.2006], ["Sb", "4i", 0.4928, 0, 0.2947]], "relaxed_in": "r²SCAN+rVV10", "starting_structure": "a calculated one from the Alexandria database"}, "values": {"band_gap_eV": 0.0, "band_gap_with_spin_orbit_eV": 0.0}, "ground_state": {"method": "r²SCAN+rVV10", "program": "dft", "energy_above_hull_meV_per_atom": 52, "band_gap_eV": 0.0, "band_gap_with_spin_orbit_eV": 0.0, "magnetic_order": "none"}, "notes_on_the_results": {"notes": ["When HSE06 is made self-consistent with spin–orbit coupling, there is still no gap."]}, "run_times": {"this_property": ["HSE06 single point with band energies (9 atoms, 60 k-points, bands at 9 k-points): 32 s on 16 vCPUs (AMD EPYC).", "r²SCAN+SOC single point with band energies (9 atoms, 100 k-points, with a search for the band edges over many further k-points): 33 s on 16 vCPUs (AMD EPYC).", "HSE06+SOC single point with band energies (9 atoms, 60 k-points, bands at 3 k-points): 2.1 min on 32 vCPUs (AMD EPYC).", "r²SCAN single point (9 atoms, 36 k-points): 10 s on 4 vCPUs (AMD EPYC).", "r²SCAN single point (9 atoms, 315 k-points): 12 s on 16 vCPUs (AMD EPYC).", "r²SCAN single point with band energies (9 atoms, 160 k-points, bands at 216 k-points): 19 s on 16 vCPUs (AMD EPYC).", "Together these used 95 vCPU-minutes."]}}